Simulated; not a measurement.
{"formula": "Cr2Fe5SiB2", "space_group": "P4/mbm", "property": "magnetic ground state among collinear orders", "method": {"name": "r²SCAN", "program": "dft", "known_error": "On metals of V to Ni other than oxides and halides in our tests, it told rightly whether a magnet has a net moment or is an antiferromagnet in 82 of 96, made strong magnets' net moments 14% too large on average, and gave moments to 13 of 22 that have no magnetic order. Its competing phases and elements may have used any of our builds. Put on one zero, their energies agreed within 0.13 meV per atom in nine of ten, but about one magnetic run in fifty ended in another state."}, "notes": ["The moments are spins alone, and a site's is that within a sphere whose radius is about 0.4 of its atom's shortest bond.", "A label such as Fe2 counts that element's sites, in the structure's order.", "The polarisation is averaged over about 0.1 eV.", "Moments that are too large can reverse the polarisation's sign, as they do in iron.", "r²SCAN puts the magnetic metals Cr, Fe and Co too low in energy beside many of their compounds, so one that has been made can seem unstable, most of all where that element is among its competing phases.", "In our tests r²SCAN made most magnetic metals' net moments too large, a few by over half. A weak moment can be several times too large, and even a large one may not be real."], "caution": "Some of these results are doubtful; see the notes after them.", "structure": {"cell": {"a": 8.485, "c": 2.76}, "sites": [["Cr", "4g", 0.1746, 0.6746, 0], ["Fe", "2c", 0, 0.5, 0.5], ["Fe", "8j", 0.0673, 0.2112, 0.5], ["Si", "2a", 0, 0, 0], ["B", "4g", 0.3768, 0.8768, 0]], "relaxed_in": "r²SCAN", "starting_structure": "a calculated one from the Alexandria database"}, "values": {"magnetic_order": "ferrimagnetic", "kind_of_order_is_decided_in_this_method": true, "net_moment_μB_per_formula_unit": 1.95, "magnetisation_T": 0.23, "site_moments_μB": {"Cr": 2.62, "Fe2": -0.87}, "spin_polarisation_at_fermi_level_percent": 89, "list_of_orders": [{"order": "parallel spins on Cr with Fe2 opposed", "energy_meV_per_magnetic_atom": 0}, {"order": "spins opposed in half of the Cr–Fe1 pairs at 2.51 Å, all of the Fe1–Fe2 pairs at 2.52 Å, half of the Cr–Fe2 pairs at 2.61 Å and all of the Cr–Cr pairs at 2.76 Å", "energy_meV_per_magnetic_atom": 48}, {"order": "spins opposed in all of the Cr–Cr pairs at 2.76 Å (no moment on Fe)", "energy_meV_per_magnetic_atom": 53}, {"order": "spins opposed in all of the Cr–Fe1 pairs at 2.51 Å, all of the Fe1–Fe2 pairs at 2.52 Å, all of the Cr–Fe2 pairs at 2.61 Å and none of the Cr–Cr pairs at 2.76 Å (1.4 μB on Fe)", "energy_meV_per_magnetic_atom": 110}]}, "ground_state": {"method": "r²SCAN", "program": "dft", "energy_above_hull_meV_per_atom": 165}, "notes_on_the_results": {"notes": ["By their coarse meshes of k-points, the list's energies can be several meV off.", "Spins are opposed in all of the Cr–Fe2 pairs at 2.61 Å and in all at 2.66 Å.", "This is the lowest state found from 27 collinear starts. The list's distances and energies, per magnetic atom, are from rougher runs with fewer k-points, on the structure relaxed from parallel spins. With the two compared states relaxed and with the full k-points, the best other state whose large spins aren't parallel (spins opposed in half of the Cr–Fe1 pairs at 2.51 Å, none of Fe1–Fe2 at 2.52 Å, half of Cr–Fe2 at 2.61 Å and all of Cr–Cr at 2.76 Å) lies 32 meV per magnetic atom higher. The list leaves out further states, from +66 up. The atoms that count as magnetic here are all of the Cr and 4/5 of the Fe.", "The best other state has relaxed into a structure that differs from the ground state's by a strain of up to 2.4% and shifts of up to 0.15 Å. A start with parallel spins that is relaxed from there reaches no clearly lower form."]}}